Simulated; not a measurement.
{"formula": "Hf4Ru7Si6", "space_group": "Im-3m", "property": "Mössbauer parameters", "of": {"nucleus": "99Ru"}, "method": {"name": "r²SCAN", "program": "dft", "known_error": "In our tests its isomer shifts missed 11 measured ones by 0.06 mm/s on average, of a range of 1.9."}, "notes": ["The parameters are for atoms at rest. Velocities are for the γ ray of 89.4 keV. The coupling is eQVzz, for the excited level's tabulated quadrupole moment Q of +231 mb (Stone, IAEA, INDC(NDS)-0833, 2021). A site's number counts its element's sites in the structure's order.", "The isomer shift is against Ru metal, from the density at the nucleus by a straight line that is fitted to the measured shifts of 11 sites. Four of those are complex ions, which we calculated in salts of our own choice. We haven't compared this nucleus's calculated couplings with measured ones.", "Spin–orbit coupling is left out, which can move the gradients at and beside Hf. In our tests it moved some heavy elements' by next to nothing, and Bi's in Bi₂Se₃ by over half."], "structure": {"cell": {"a": 7.991}, "sites": [["Hf", "8c", 0.25, 0.25, 0.25], ["Ru", "2a", 0, 0, 0], ["Ru", "12d", 0.25, 0, 0.5], ["Si", "12e", 0.3115, 0, 0]], "relaxed_in": "r²SCAN", "starting_structure": "a calculated one from the Alexandria database"}, "values": {"sites": {"Ru1": {"isomer_shift_mm_per_s": -0.35, "quadrupole_coupling_mm_per_s": 0}, "Ru2": {"isomer_shift_mm_per_s": -0.15, "quadrupole_coupling_mm_per_s": 0.4, "Vzz_1e21_V_per_m2": 5.19, "asymmetry": 0, "Vzz_axis": "along ⟨100⟩"}}, "mean_isomer_shift_mm_per_s": -0.18}, "ground_state": {"method": "r²SCAN", "program": "dft", "energy_above_hull_meV_per_atom": 65, "magnetic_order": "none"}, "notes_on_the_results": {"notes": ["By Löwdin's projections, Ru1's d orbitals hold 7.51 electrons; Ru2's d orbitals hold 7.39 electrons, and dxy + dx²−y² − (dxz + dyz)/2 − dz² is +0.24, with z along the axis of Vzz. These counts move charge from anions to cations, so they compare only between sites with like neighbours, and to about 0.03 electron. A positive imbalance makes Vzz more positive, but uneven p orbitals, which aren't counted, often outweigh it."]}, "run_times": {"this_property": ["r²SCAN single point with electric field gradients, 2 runs (17 atoms): 27 s (7×7×7 k-mesh) and 41 s (9×9×9 k-mesh) on 4 vCPUs (Intel Xeon).", "r²SCAN single point (17 atoms, 7×7×7 k-mesh): 36 s on 4 vCPUs (Intel Xeon).", "Together these used 6.9 vCPU-minutes."]}}